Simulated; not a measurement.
{"formula": "SrSbS2F", "space_group": "P-1", "property": "self-trapping of a carrier as a small polaron", "of": {"carrier": "electron"}, "method": {"name": "r²SCAN+rVV10 supercell at one k-point, searched from several distortions in PBEsol, with the carrier's self-interaction avoided by taking its energy from an orbital of the distorted, neutral cell and its forces from a run with a twentieth of it", "program": "VASP 6.6.1, with our DFT code for the permittivities", "known_error": "In 34 cases in oxides and halides, of which only three were free holes, it agreed with measurement on whether a carrier traps itself."}, "notes": ["A starting distortion around a single atom was calculated for Sb, and for no other element.", "Only a few of the crystal's bonds and sites were distorted, so a trap elsewhere isn't ruled out.", "The values leave out spin–orbit coupling.", "The remaining notes are on the crystal's structure and ground state.", "The gap in r²SCAN+rVV10 is typically 20 to 30% too narrow, by our tests."], "values": {"trapping_energy_eV": 0.0}, "structure": {"cell": {"a": 5.785, "b": 5.857, "c": 13.34, "alpha": 85.58, "beta": 86.12, "gamma": 89.84}, "sites": [["Sr", "2i", 0.2318, 0.4792, 0.106], ["Sr", "2i", 0.2682, 0.0162, 0.8939], ["Sb", "2i", 0.2295, 0.9635, 0.3688], ["Sb", "2i", 0.2735, 0.5975, 0.6318], ["S", "2i", 0.1599, 0.3813, 0.3772], ["S", "2i", 0.2186, 0.9615, 0.1909], ["S", "2i", 0.2809, 0.5278, 0.8093], ["S", "2i", 0.335, 0.0203, 0.6291], ["F", "2i", 0.0001, 0.2489, 0.9993], ["F", "2i", 0.5, 0.2516, 0.9992]], "relaxed_in": "r²SCAN+rVV10", "starting_structure": "a calculated one from the Open Quantum Materials Database"}, "ground_state": {"method": "r²SCAN+rVV10", "program": "our DFT code", "energy_above_hull_meV_per_atom": 0, "magnetic_order": "none"}, "notes_on_the_results": {"notes": ["The supercell has 80 atoms, and its images lie 11.7 Å apart. In that cell, at one mean-value k-point, away from Γ, VASP relaxed four starting distortions with PBEsol, in which none bound the electron, and then the likeliest of them with r²SCAN+rVV10. In r²SCAN+rVV10, at that k-point, the undistorted cell's lowest empty orbital is 69% on Sb and 31% on S, counting only what lies within spheres about the atoms, which would miss much of it if it is s-like.", "No self-trapped electron was found. From the likeliest starting structure it spread too far to count as localised in both functionals, even when the forces that it exerts on the atoms were artificially increased. So the trapping energy is given as 0. A large polaron, wider than the cell, isn't ruled out."]}, "run_times": {"this_property": ["Our DFT code, r²SCAN single point (20 atoms, 24 k-points): 19 s on 4 vCPUs (AMD EPYC).", "Our DFT code, r²SCAN single point (20 atoms, 100 k-points): 16 s on 16 vCPUs (AMD EPYC).", "Our DFT code, r²SCAN single point with band energies, 3 runs (20 atoms, 24 k-points): from 8 s (bands at 15 k-points) to 13 s (bands at 70 k-points) on 16 vCPUs (AMD EPYC), summing to 33 s.", "Our DFT code, r²SCAN DFPT Γ-point phonons, permittivity and Born charges with their ground state (20 atoms, 36 k-points, further k-points of its own for the field's response): 4.0 min on 16 vCPUs (Intel Xeon).", "pydefect, finite-size charge corrections, 2 runs: 2 to 3 s each on 4 vCPUs (AMD EPYC)."]}}